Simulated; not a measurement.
{"formula": "VIrSi", "space_group": "Pnma", "property": "Bader charges", "method": {"name": "r²SCAN, with Bader's analysis of the density", "program": "our DFT code", "known_error": "In our tests on over 100 crystals, our DFT code's and VASP's mean charges of an element differed by 0.01 e in the median, and by about 0.3 e at most, in perchlorates, where our DFT code's match a calculation with all the electrons."}, "notes": ["A Bader charge is not an oxidation state: in a salt it's usually smaller, and in an alloy it also counts how the atoms share the space.", "Our own script averages the atoms' charges, and gives any maximum of the density on a bond between two like atoms of a non-metal or metalloid to those atoms.", "Electrons between the atoms, as in an electride, count as an atom's unless the density has a maximum there.", "The values leave out spin–orbit coupling.", "The remaining notes are on the crystal's structure and ground state.", "r²SCAN can give a metal moments that are too large, or that the real one lacks, and can choose the wrong order.", "r²SCAN's large moments on V made several metals' volumes over 5% too large in our tests."], "structure": {"cell": {"a": 6.127, "b": 3.899, "c": 7.054}, "sites": [["V", "4c", 0.0242, 0.25, 0.177], ["Ir", "4c", 0.1592, 0.25, 0.5554], ["Si", "4c", 0.2732, 0.25, 0.8729]], "relaxed_in": "r²SCAN", "starting_structure": "a calculated one from the Open Quantum Materials Database"}, "values": {"mean_charges_e": {"V": 1.21, "Ir": -2.14, "Si": 0.93}, "mean_basin_volumes_Å3": {"V": 10.3, "Ir": 21.7, "Si": 10.1}}, "ground_state": {"method": "r²SCAN", "program": "our DFT code", "energy_above_hull_meV_per_atom": 0, "magnetic_order": "antiferromagnetic"}, "run_times": {"this_property": ["Our DFT code, r²SCAN single point with Bader charges (12 atoms, 540 k-points, spin-polarised): 57 s on 16 vCPUs (AMD EPYC)."]}}